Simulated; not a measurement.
{"fragment": "SiCl2N(CH3)2", "formula": "SiC2H6NCl2", "face": "IrSi(011)", "about": "Part of a network of reactions for the thermal atomic layer deposition of IrSi on itself. The slab was cut from the crystal at rev-vdW-DF2's lattice (a = 5.556, b = 3.295, c = 6.265 Å), and is 7.4 Å thick, with its lowest 50% of atoms held and Si outermost. In rev-vdW-DF2 it had the lowest surface energy, by only 1 to 3%, of 38 endings of 9 low-index faces that aren't polar, each in its smallest cell, at chemical potentials midway between those of the film's equilibria with its two neighbouring solids. In rev-vdW-DF2's tests of this slab with Cl, CO and an adatom, a finer k-mesh than the energies' moved an energy of adsorption by up to 0.03 eV (1.6%), and more held layers by 0.07 eV (4.1%), where the percentages are of those energies' mean size.", "method": "Plane-wave PAW DFT. rev-vdW-DF2 made the structures and vibrations, from starts that learned potentials proposed, and r²SCAN+rVV10, optB88-vdW and RPBE are single points on those structures. optB88-vdW is close kin to rev-vdW-DF2, so their agreement shows little, and RPBE has no dispersion, so it binds large fragments too weakly. A star marks what is adsorbed. Each fragment is alone in its cell on a clean face, where a film that grows is crowded and rough. Energies are electronic, with no zero-point energy unless they say so. The slab is Ir48Si48, with its lowest 48 atoms held, in a cell of 1.57 nm² by 25 Å, with a dipole correction. Its k-mesh is 2×2 shifted for structures and 2×2 shifted for energies, which are extrapolated from a Gaussian smearing of 0.2 eV. Each energy had a search for lower electronic states. rev-vdW-DF2's also tested for a magnet, and the other methods have spin only where it found one. Free molecules and solids were relaxed in rev-vdW-DF2 too, in cells and meshes of their own, and each method has one cutoff for them and the slab. Atoms count as bonded within 1.22 times the sum of their covalent radii plus 0.1 Å, and hollows of different stacking aren't told apart. Wavenumbers are with the slab held still, so by the reduced mass the stretch of a bond to one of its atoms is too low, by up to about half where that atom is much the lighter.", "search": "The learned potential PET-MAD relaxed 112 starts, which were made by docking it at random sites. It then tried 96 changes to the lowest. Another learned potential relaxed 144 more starts. DFT relaxed 5 of the proposed structures.", "known_errors": ["Against 9 binding energies of H, O and small molecules on Ru, Rh and Ir, derived from measurements, the mean absolute error was 0.33 eV (29% of the mean size) in rev-vdW-DF2, 0.49 (43%) in r²SCAN+rVV10, 0.33 (29%) in optB88-vdW and 0.29 (25%) in RPBE. In rev-vdW-DF2, all of them were too strong. RPBE's error is mostly that of NH₃ and two alkanes, which it binds too weakly or not at all. In rev-vdW-DF2, 7 differences between them of over 0.2 eV (0.61 on average) were 25% off, and 100% had the right sign. So rev-vdW-DF2 missed our pass mark (0.2 eV and 25%, with differences under 50% off and 85% right in sign). Trends between faces are barely tested. No measured case had a halogen, a precursor or a large ligand, or was on Mo or a compound.", "A random 75 early fragments were searched again, about three times as hard and from another seed. In rev-vdW-DF2 that found a state over 0.1 eV lower (3% of a mean formation energy) in 6 of them, by at most 0.8 eV. The larger ones among them had had about 50 to 65 starts on PET-MAD, where later ones have 112."], "first_starts_that_became_something_else_on_PET-MAD": {"SiClN(CH3)2* + Cl*": 23, "SiN(CH3)2* + 2 Cl*": 1}, "formation_energy_eV": {"reaction": "2 CH4(g) + NH3(g) + SiH4(g) + 2 HCl(g) → SiCl2N(CH3)2* + 5.5 H2(g)", "rev-vdW-DF2": -2.7, "r²SCAN+rVV10": -2.89, "optB88-vdW": -2.76, "RPBE": -0.56, "range": "2.33 eV, 105% of their mean size (0.19 eV without RPBE)", "signs": "agree"}, "in_rev-vdW-DF2": {"bonded": "N to 1 Si; Si to 1 Ir and 1 Si", "bonds_to_the_slab_Å": {"N5–Si(s)": [1.95], "Si10–Ir(s)": [2.29], "Si10–Si(s)": [2.75]}, "own_bonds_Å": {"C1–N5": 1.49, "N5–C6": 1.49, "N5–Si10": 1.91, "Si10–Cl11": 2.09, "Si10–Cl12": 2.11}, "bader_charge_e": 0.12, "bader_charges_e": {"C1": 0.27, "N5": -1.51, "C6": 0.28, "Si10": 2.33, "Cl11": -0.73, "Cl12": -0.73}, "work_function_eV": {"clean": 4.95, "with_it": 4.47}, "d_band_centre_of_the_bonded_atoms_when_clean_eV": -2.08, "largest_move_of_a_slab_atom_Å": 0.25, "poses_and_their_eV_above_it_on_the_structures_mesh": [["N to 1 Si; Si to 1 Ir and 1 Si", 0.0], ["N to 1 Si; Si to 1 Ir and 1 Si", 0.06], ["N to 1 Si; Si to 2 Ir", 0.28]], "structure_Å": "C1 0.00 0.00 2.73; H2 0.93 0.34 2.26; H3 -0.05 -1.10 2.64; H4 -0.01 0.30 3.78; N5 -1.18 0.59 2.02; C6 -2.43 0.07 2.64; H7 -3.30 0.44 2.10; H8 -2.41 -1.03 2.60; H9 -2.48 0.40 3.69; Si10 -1.11 2.47 1.69; Cl11 -2.78 3.21 2.70; Cl12 0.44 3.13 2.94; Si(s) -1.05 0.22 0.11; Ir(s) -0.81 2.56 -0.58"}, "run_times": ["a search for a fragment's poses with the learned potential PET-MAD (108 atoms): 620 s on 16 vCPUs (Intel Xeon).", "relaxations with a learned potential, and not DFT (108 atoms): 30 s on one shared H100.", "rev-vdW-DF2 relaxation of a slab, 6 runs (96 to 108 atoms): 55 to 369 s each on 16 vCPUs (AMD EPYC).", "rev-vdW-DF2 single point on a slab, with a search for lower electronic states, 3 runs (96 to 108 atoms): 29 to 348 s each on 16 vCPUs (AMD EPYC).", "r²SCAN+rVV10 single point on a slab, with a search for lower electronic states, 2 runs (96 to 108 atoms): 116 to 413 s each on 16 vCPUs (AMD EPYC, Intel Xeon).", "optB88-vdW single point on a slab, with a search for lower electronic states, 2 runs (96 to 108 atoms): 31 to 53 s each on 16 vCPUs (AMD EPYC).", "RPBE single point on a slab, with a search for lower electronic states, 2 runs (96 to 108 atoms): 21 to 59 s each on 16 vCPUs (AMD EPYC, Intel Xeon).", "rev-vdW-DF2 force constants of an adsorbate by finite differences in the DFT code, 2 runs (108 atoms): 665 to 984 s each on 16 vCPUs (AMD EPYC, Intel Xeon)."]}